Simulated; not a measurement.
{"material": "amorphous La₀.₆Hf₀.₄O₁.₇ on GaN", "family": "amorphous insulators on GaN and silicon carbide", "design": {"channel": "GaN", "host": "La", "guest": "Hf", "share": 0.4, "nitrogen": 0}, "what": "band alignment of amorphous La₀.₆Hf₀.₄O₁.₇ on GaN(0001)", "method": "The line-up is the mean of 10 stacks in r²SCAN, and the insulator's edges are the median of 6 vibrating cells in dielectric-dependent PBE0. All were quenched with the learned potential PET-MAD. The channel's edges are HSE06's, with spin–orbit coupling. The code is our DFT code, but for the channel's lattice and spin–orbit shift and the permittivity, which are VASP's. The interfaces are abrupt, with no interlayer. A stack has a gap if r²SCAN gives it over 0.3 eV at its one k-point. The others are averaged in, and the barriers are unsound if they are the majority. The optical permittivity is from r²SCAN in VASP.", "check_against_measurements": {"summary": "Barriers for holes were compared with 18 photoemission values from three groups, mostly of simple oxides on GaN. A change of insulator within one group's values was 0.63 eV off, against 1.03 eV for predicting no change, but among the metal oxides alone it was hardly better than predicting no change. Barriers for electrons failed the same check (1.6 eV off, no better than no change), and oxynitrides, the interface's own dipole and the other properties are unchecked.", "properties": {"barrier for holes": {"bar": "missed, with an error in a change of 0.63 eV, where 0.5 was allowed and predicting no change gives 1.03", "least_change_taken_as_resolved": "0.65 eV"}}, "failed": {"barrier for electrons": "an error in a change of 1.63 eV, against a bar of 0.50 and 1.60 for predicting no change"}}, "known_limit": "Against 12 measured cases on GaN and SiC, ten of this method's conduction edges were within about 0.8 eV, as often high as low. MgO's was about 3 eV too low, and that of an oxide of Al and Ti 1.5 eV too high. So a change in the barrier for electrons between insulators was no better than predicting none.", "caveats": ["By our own rule, a cell is partly crystallised if its cations' strongest Bragg peak is over half a perfect crystal's. Glassy ones have 0.15 to 0.4 of it, and some lie between.", "The hybrid's gaps of these glasses can miss those of real films by about 2 eV either way. Silica's is 9.9 eV against a measured 8.9 (Afanas'ev and Stesmans, 2000), and MgO's barriers on GaN are 2.3 eV for holes and 0.1 for electrons, against a measured 1.2 and 2.8 (Supardan and colleagues, 2019)."], "against_photoemission": "This very pair wasn't compared. In the check's La₂O₃ on GaN, the barrier for holes is 0.97 eV below one group's measured value. This design may miss by another amount.", "percent_of_stacks_with_a_gap": 100.0, "channel_gap_ev": 3.154, "values": {"electron_barrier_ev": 1.773, "hole_barrier_ev": 0.741, "insulator_gap_ev": 5.668, "density_g_cm3": 7.207, "optical_permittivity": 4.134}, "standard_errors_of_sampling": {"electron_barrier_ev": 0.113, "hole_barrier_ev": 0.107, "insulator_gap_ev": 0.035, "density_g_cm3": 0.036, "optical_permittivity": 0.012}, "partly_crystallised_but_counted_with_the_rest": {"stacks": "0 of 10", "cells_of_the_glass": "1 of 6"}, "definitions": "The barrier for holes is the channel's valence edge less the insulator's, and that for electrons is the insulator's conduction edge less the channel's. By our own rule, the glass's valence edge passes over one filled level for every 20 anions, which in oxides usually puts it 0.2 to 0.7 eV under the highest, and with nitrogen can put it further. Its conduction edge passes over up to as many empty levels that are spread over fewer than ten atoms.", "run_times": ["r²SCAN and HSE06 on the channel's crystal in our DFT code (4 atoms): 11 s on 16 vCPUs (Intel Xeon).", "melt, quench and vibrations of the glass with PET-MAD, 6 runs (100 atoms): 1,805 to 3,463 s each on 4 vCPUs (AMD EPYC).", "r²SCAN relaxation of the glass in our DFT code, 6 runs (100 atoms): 272 to 474 s each on 16 vCPUs (AMD EPYC, Intel Xeon).", "levels of the glass in our DFT code, once with HSE06 and twice with dielectric-dependent PBE0, 6 runs (100 atoms): 453 to 999 s each on 16 vCPUs (AMD EPYC, Intel Xeon).", "melt and quench of the insulator on the channel with PET-MAD, 10 runs (277 atoms): 908 to 1,810 s each on 16 vCPUs (AMD EPYC, Intel Xeon).", "r²SCAN relaxation of the stack in our DFT code, 10 runs (367 atoms): 410 to 1,238 s each on 16 vCPUs (AMD EPYC, Intel Xeon)."]}